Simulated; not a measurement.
{"formula": "Ba2ScPt4Ga3", "space_group": "P-4m2", "property": "optical response and colour of a metal", "method": {"name": "r²SCAN", "program": "dft", "known_error": "In our tests on 21 metals, its reflectance near 633 nm missed the measured one by 4 percentage points in the median, but by 19 to 28 in copper, TiN and AuAl₂, and in an earlier test by 38 in VN."}, "notes": ["The spectrum is that of independent particles, without local fields or spin–orbit coupling. The free electrons' damping isn't calculated, but taken as 0.1 eV. The transitions between bands are smeared by 0.1 eV, and their lifetimes, which would smooth peaks and dips, are left out.", "A reflectance is a flat surface's at normal incidence, and the colour is that of its mirror reflection in daylight. They and ε are means over polarisations. The film is free-standing and has that mean ε, and the sunlight is AM1.5G. The sphere is far smaller than the wavelength, and a value for a range is a mean over photon energy. The dip is the lowest clear local minimum from 390 to 750 nm, and its place is only rough.", "The lowest plasmon is taken as the first energy at which ε₁ rises through zero with an ε₂ under 2, or under 5 if that zero is sharp. The strongest peak of energy loss can lie far higher. Over 8 eV ε₁ often grazes zero, so the plasmon can be many eV wide, and another zero could have counted. Its energy hasn't been tested against measurement."], "structure": {"cell": {"a": 4.436, "c": 10.995}, "sites": [["Ba", "2g", 0, 0.5, 0.263], ["Sc", "1a", 0, 0, 0], ["Pt", "1c", 0.5, 0.5, 0.5], ["Pt", "1d", 0, 0, 0.5], ["Pt", "2g", 0, 0.5, 0.8615], ["Ga", "1b", 0.5, 0.5, 0], ["Ga", "2g", 0, 0.5, 0.6151]], "relaxed_in": "r²SCAN", "starting_structure": "a calculated one from the Alexandria database"}, "values": {"unscreened_plasma_energy_of_free_electrons_eV": 3.63, "least_unscreened_plasma_energy_over_polarisations_eV": 1.98, "polarisation_of_plasmon_and_onset": "across c", "lowest_plasmon_eV": 12.01, "interband_onset_eV": null, "reflectance_percent": {"450 nm": 44, "550 nm": 46, "633 nm": 53, "650 nm": 54}, "permittivity_at_633_nm": {"ε1": -4.2, "ε2": 11}, "dip_in_reflectance": {"wavelength_nm": 410, "reflectance_percent": 35}, "interband_ε2": {"0.5 eV": 82, "0.75 eV": 43, "1 eV": 26, "1.25 eV": 29, "1.5 eV": 23, "2 eV": 10, "3 eV": 7.9, "5 eV": 5.9}, "plasmonic_quality_−ε1/ε2_at_633_nm": 0.39, "colour_CIELAB": {"L*": 75, "a*": 0, "b*": 4, "C*": 4}, "sunlight_absorbed_by_an_opaque_piece_percent": 42, "daylight_through_a_10_nm_film_percent": 37, "width_of_hyperbolic_range_eV": 0.0, "absorption_of_a_small_sphere_in_water_um2_per_um3": {"400 to 700 nm": 23, "700 to 1350 nm": 6.8}, "mean_interband_ε2_from_800_to_2500_nm": 38}, "ground_state": {"method": "r²SCAN", "program": "dft", "energy_above_hull_meV_per_atom": 79, "magnetic_order": "none"}, "notes_on_the_results": {"notes": ["The free electrons' plasma energy is 3.63 eV (4.2 across c and 2.0 along c). The plasmon is given for light polarised across c, where the crystal conducts best. That polarisation's ε₁ first rises through zero at 2.01 eV, but with an ε₂ of 10 that is too damped to count as a plasmon. The lowest zero that is sharp, or has little loss, is the plasmon at 12.01 eV.", "Up to 8 eV, the mean ε₂ of the transitions between bands has a local peak of 13 at 2.4 eV. For light polarised across c, the ε₂ of the transitions between bands is already over 1 at 0.3 eV, the lowest energy that is looked at, so no onset is given. A clear window, in which it stays under 1 just above the plasmon, is looked for only where the plasmon lies under 5 eV.", "At 633 nm, by axis, ε is −0.49 + 11i across c and −12 + 10i along c. Depending on the polarisation, it reflects 45% across c and 71% along c, a contrast of 26 points.", "Between 0.5 and 5 eV, a small sphere of it in water absorbs with its most prominent peak at 2.84 eV, where its cross-section for each volume is 34 μm² per μm³ and ε is −0.64 + 6.1i. By 5 eV that cross-section has risen further, to 75. The sphere's plasmon needs ε₁ near −3.5 and a small ε₂.", "From 0.84 eV to 1.32 eV, ε₁ is negative for one polarisation and positive for another, and that is the widest of several such stretches. But to count as hyperbolic it has to be larger in size than ε₂ in both, and no such range is 0.05 eV wide. Within that stretch it comes nearest at 1.08 eV, where ε is −15 + 21i across c and 13 + 40i along c."]}, "run_times": {"this_property": ["r²SCAN single point with independent-particle optics (10 atoms, 294 k-points, 147-point k-mesh for the optics, 172 bands, k·p interpolation between the k-points): 1.8 min on 4 vCPUs (AMD EPYC)."]}}